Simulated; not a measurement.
{"material": "amorphous Ge₂₅Se₅₅Te₂₀", "nominal_atomic_percent": {"Ge": 25.0, "Se": 55.0, "Te": 20.0}, "how_its_cells_were_made": "A learned potential (a NEP) cooled 6 melts of about 100 atoms (starting temperature 1200 K) at 0.7 K/ps, under 0.3 GPa, and another, PET-MAD, annealed them. VASP, in r²SCAN+rVV10 without spin, then relaxed each glass's atoms and volume at 0 K. The melts were cooled under a load, which was chosen to bring six trial glasses near their measured densities. So fast a quench leaves more disorder than a real glass has, and the composition may really crystallise or unmix.", "cell": "Number 5 of 6. One cell's values scatter about the glass's.", "atoms_in_the_cell": {"Ge": 25, "Se": 55, "Te": 20}, "structure": {"method": "A learned potential's quench, last relaxed in r²SCAN+rVV10 by our DFT code.", "cubic_cell_side_angstrom": 14.729, "positions_angstrom": {"Ge": [[13.48, 12.63, 7.64], [13.27, 11.18, 11.03], [11.77, 10.4, 2.6], [8.65, 7.88, 9.46], [5.9, 12.84, 5.75], [6.66, 11.22, 14.63], [9.22, 9.5, 0.27], [5.23, 4.0, 0.12], [0.87, 12.22, 13.7], [4.03, 11.21, 12.25], [6.1, 6.27, 7.23], [3.39, 10.7, 1.08], [0.27, 1.24, 7.29], [7.22, 1.46, 5.36], [4.71, 8.19, 10.14], [11.69, 1.99, 13.12], [9.7, 3.22, 3.69], [3.67, 10.45, 4.53], [11.09, 11.39, 6.17], [13.12, 3.12, 9.56], [12.65, 13.62, 0.64], [10.44, 10.08, 11.47], [8.78, 3.32, 0.15], [9.33, 6.28, 5.64], [6.57, 0.08, 8.54]], "Se": [[7.42, 12.82, 7.57], [10.48, 4.02, 1.61], [7.34, 3.37, 3.94], [13.36, 3.23, 14.26], [5.81, 7.54, 12.13], [10.68, 8.61, 13.35], [14.72, 10.27, 12.69], [12.79, 2.07, 7.45], [0.12, 13.9, 6.18], [1.6, 2.59, 5.84], [7.26, 5.13, 0.29], [8.15, 5.14, 7.37], [10.83, 0.26, 14.54], [12.16, 1.34, 10.86], [3.55, 10.28, 10.13], [6.22, 12.02, 12.44], [3.55, 9.47, 13.79], [6.93, 8.89, 0.32], [12.14, 11.3, 0.41], [11.33, 12.27, 11.87], [14.7, 12.46, 9.65], [8.92, 11.86, 0.19], [1.31, 11.81, 1.27], [13.37, 13.89, 2.86], [3.45, 8.95, 2.69], [13.33, 10.59, 6.42], [5.43, 1.59, 0.06], [9.77, 3.35, 12.73], [10.55, 11.96, 3.92], [10.3, 8.54, 2.18], [6.02, 10.65, 4.91], [9.31, 1.3, 6.46], [1.18, 1.14, 9.5], [8.21, 1.08, 9.88], [2.1, 7.03, 5.75], [2.7, 13.15, 12.52], [8.28, 10.02, 10.69], [2.98, 6.75, 9.38], [12.08, 5.27, 9.31], [0.75, 3.49, 9.77], [4.62, 14.01, 9.66], [5.12, 12.28, 1.37], [6.65, 14.32, 4.01], [12.22, 9.29, 10.07], [11.22, 13.29, 7.62], [7.74, 1.27, 0.75], [5.62, 1.76, 7.08], [2.81, 12.63, 4.13], [14.24, 14.14, 13.65], [13.73, 9.38, 3.51], [9.54, 9.86, 7.1], [6.34, 8.44, 8.33], [5.5, 6.59, 4.98], [3.97, 4.49, 12.86], [10.97, 4.66, 5.09]], "Te": [[14.45, 2.96, 4.17], [3.44, 13.25, 6.54], [2.61, 2.42, 13.53], [6.74, 1.4, 12.06], [7.58, 6.04, 11.11], [1.55, 3.72, 1.06], [10.59, 0.88, 4.31], [4.35, 1.63, 10.73], [0.34, 1.11, 2.23], [14.41, 6.41, 6.01], [4.36, 4.8, 8.47], [14.26, 6.48, 8.92], [2.44, 9.44, 6.6], [7.71, 7.5, 3.99], [12.6, 5.54, 13.38], [0.22, 6.59, 12.7], [13.84, 7.12, 2.33], [1.09, 7.55, 0.55], [11.1, 7.95, 6.48], [3.89, 4.62, 2.24]]}}, "density": {"method": "The volume that VASP's r²SCAN+rVV10 gave after the learned potential's quench.", "known_error": "It was about 4% under the measured density in 32 chalcogenide glasses and films.", "g_per_cm3": 4.53}, "thermal_conductivity": {"method": "Calculated by the harmonic theory of Allen and Feldman, in r²SCAN+rVV10 without spin, by our plane-wave PAW DFT code. That relaxed the cell's atoms again at its volume, to 0.003 eV/Å, and found its force constants by perturbation theory, at 300 eV and Γ. They were interpolated to 4×4×4 wavevectors, with the long-ranged forces of the Born charges. A mode's diffusivity sums its couplings to the others by the heat flux, and we gave that sum's delta function a Gaussian's standard deviation of 0.36 meV, which is four spacings of the lower half of the modes. The modes have Bose–Einstein statistics, and the structure is frozen at every temperature. Anharmonicity, the long free paths of sound waves, any electrons' heat and a film's interfaces are left out.", "known_error": "It usually reads low, and it failed its check on changes. For about 35 chalcogenide glasses and films at room temperature, it gave a median of about 0.75 of the measured value, and 0.6 to 1.15 for eight in ten. Most bulk selenides read about 0.7, as did Ge₂Sb₂Te₅, the best-measured film, while one laboratory's films and two Te-rich glasses mostly read high. It followed the changes among bulk Ge–Ga–Se glasses, but among like tellurides it did worse than assuming none. Other temperatures are unchecked, and many such glasses soften or crystallise below 600 K.", "at_300_k_w_per_m_k": 0.132, "along_x_y_and_z_at_300_k_w_per_m_k": [0.129, 0.104, 0.162], "by_temperature_w_per_m_k": {"100 K": 0.119, "150 K": 0.126, "200 K": 0.129, "250 K": 0.131, "300 K": 0.132, "400 K": 0.133, "500 K": 0.133, "600 K": 0.133}}, "dielectric_response": {"method": "Perturbation theory in r²SCAN+rVV10 by our DFT code, on one shifted k-point, with the ions' part from the harmonic modes at Γ. One soft mode can dominate that part in a cell.", "known_error": "These weren't checked against measurements, and defect levels in a quenched cell's gap can inflate them. In 99 chalcogenide cells the electronic constant was a median 6% above that of a method in VASP, and the static one 9%. In this cell, the program warned that the k-points may be too few for this response.", "electronic_dielectric_constant": 7.59, "static_dielectric_constant": 10.5, "mean_born_charges_e": {"Ge": 2.42, "Se": -1.19, "Te": 0.25}}, "run_times": ["r²SCAN+rVV10 relaxation, perturbation theory with a field and Allen–Feldman sums in our DFT code (100 atoms): 1,675 s on 16 vCPUs (AMD EPYC)."]}